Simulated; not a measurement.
{"formula": "Zr6CrBi2", "space_group": "P-62m", "property": "relaxed structure and formation energy", "method": {"name": "r²SCAN", "program": "dft", "known_error": "On magnetic metals in our tests, it missed measured formation enthalpies by 0.08 eV per atom and volumes by 2% on average. Its competing phases and elements may have used any of our builds. Put on one zero, their energies agreed within 0.13 meV per atom in nine of ten, but about one magnetic run in fifty ended in another state."}, "notes": ["A learned potential took the relaxation's first steps, and DFT finished it. No distortion of lower symmetry was looked for, except any that an order of spins or orbitals brings, so the crystal may be unstable against one.", "The values with spin–orbit coupling rest on a further run, with no atom moved and the spins started along c. All the others leave it out. In our tests on four compounds of Pb, formation energies lay 0.12 eV per atom below measured enthalpies on average without the coupling, and 0.03 below with it.", "The hull is built from a list of measured and predicted phases of these elements, in the same method. Most of those were relaxed by a learned potential and then loosely by DFT, which in a few left the potential's cell as it was.", "In our tests the cohesive energies of 22 transition metals missed by 0.4 eV per atom on average, and a compound carries its elements' errors in proportion.", "Without spin–orbit coupling, which lowers free atoms of Tl, Pb, Bi and Po, the cohesive energy is too high.", "The states at the Fermi level are averaged over about 0.1 eV.", "A label such as Zr1 counts that element's sites, in the structure's order.", "Our list of phases has no other structure of this formula, so none was compared.", "r²SCAN puts the magnetic metals Cr, Fe and Co too low in energy beside many of their compounds, so one that has been made can seem unstable, most of all where that element is among its competing phases. In our tests, the formation energies of CoSb, Co₂P, Zr₂Co, HfCo₂, FeGe, FeSi and Cr₃Si lay about 0.1 to 0.2 eV per atom above measured ones, but those of Pt's alloys with Cr or Fe (CrPt₃, FePt, FePt₃ and Fe₃Pt) lay about as far below.", "r²SCAN can give a metal moments that are too large, or that the real one lacks, and can choose the wrong order."], "caution": "Some of these results are doubtful; see the notes after them.", "values": {"formation_energy_eV_per_atom": -0.283, "energy_above_hull_meV_per_atom": 4, "cohesive_energy_eV_per_atom": 4.97, "band_gap_eV": 0.0, "states_at_fermi_level_per_eV_per_atom": 0.67, "unenhanced_sommerfeld_coefficient_mJ_per_K2_per_mol_of_atoms": 1.58, "density_g_per_cm3": 8.22, "volume_Å3_per_atom": 22.82, "magnetic_order": "ferromagnetic", "kind_of_order_is_decided_in_this_method": false, "net_moment_μB_per_formula_unit": 2.83, "formation_energy_with_spin_orbit_eV_per_atom": -0.263, "band_gap_with_spin_orbit_eV": 0.0, "states_at_fermi_level_with_spin_orbit_per_eV_per_atom": 0.66, "dimensions_of_bonding": 3, "is_polar": false, "nearest_neighbours_Å": {"Zr–Cr": 2.69, "Zr–Bi": 3.06}, "neighbours": {"Zr1": "4 Bi at 3.09 Å, 1 Cr at 3.10 Å and 6 Zr (4 at 3.32 and 2 at 3.46 Å)", "Zr2": "2 Cr at 2.69 Å (91° apart), 2 Bi at 3.06 Å and 8 Zr (2 at 3.26, 4 at 3.32 and 2 at 3.46 Å)", "Cr": "9 Zr (6 at 2.69 and 3 at 3.10 Å)", "Bi": "9 Zr (3 at 3.06 and 6 at 3.09 Å)"}, "shortest_distances_of_other_pairs_Å": {"Cr–Cr": 3.83, "Bi–Bi": 3.83}, "lowest_mixture_of_other_formulas": [{"formula": "Zr3Bi", "space_group": "I-4", "share_of_atoms": 0.889, "formation_energy_eV_per_atom": -0.324, "structure_is_from": "the Materials Project"}, {"formula": "Cr", "share_of_atoms": 0.111}], "energy_above_that_mixture_meV_per_atom": 4}, "structure": {"cell": {"a": 7.868, "c": 3.831}, "sites": [["Zr", "3f", 0.3942, 0, 0], ["Zr", "3g", 0.7606, 0, 0.5], ["Cr", "1a", 0, 0, 0], ["Bi", "2d", "1/3", "2/3", 0.5]], "relaxed_in": "r²SCAN", "before_relaxation": {"source": "a calculated one from the Open Quantum Materials Database", "space_group": "P-62m", "cell": {"a": 7.944, "c": 3.7}, "sites": [["Zr", "3f", 0.3867, 0, 0], ["Zr", "3g", 0.7624, 0, 0.5], ["Cr", "1a", 0, 0, 0], ["Bi", "2d", "1/3", "2/3", 0.5]]}}, "notes_on_the_results": {"notes": ["The formation energy is relative to ω-Zr (lower in r²SCAN than its usual form), antiferromagnetic bcc Cr and rhombohedral Bi.", "The relaxed crystal is itself among the listed phases, one built by analogy with a form of Zr₆MnBi₂.", "The magnetic order is undecided, since the lowest states are too close to rank with confidence."]}, "run_times": {"relaxation_and_ground_state": ["The learned potential PET-OMat, first guess at the structure, which DFT may not use (9 atoms): 9 s on 4 vCPUs (Intel Xeon).", "r²SCAN single point, 5 runs (9 atoms): from 10 s (250 k-points, light settings) to 20 s (360 k-points, spin-polarised, light settings) on 4 vCPUs (AMD EPYC), summing to 78 s.", "r²SCAN single point, 7 runs (spin-polarised): from 13 s (18 atoms, 5×5×5 k-mesh, light settings) to 61 s (18 atoms, 312 k-points) on 16 vCPUs (AMD EPYC), summing to 3.5 min.", "r²SCAN relaxation, 2 runs (spin-polarised): 25 s (9 atoms, 250 k-points, 6 steps) and 50 s (18 atoms, 96 k-points, 5 steps) on 16 vCPUs (AMD EPYC).", "r²SCAN single point with band energies (9 atoms, 624 k-points, bands at 128 k-points, spin-polarised): 29 s on 16 vCPUs (AMD EPYC).", "r²SCAN single point with density of states (9 atoms, 128 k-points, 1,024-point k-mesh for the density of states, spin-polarised): 21 s on 16 vCPUs (AMD EPYC).", "r²SCAN+SOC single point with density of states (9 atoms, 128 k-points, 1,024-point k-mesh for the density of states): 41 s on 16 vCPUs (AMD EPYC).", "Together these used 1.8 vCPU-hours."]}}